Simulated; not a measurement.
{"material": "Pt₃Sn(111) on BN(0001) (layered boron nitride structure)", "family": "metal films on covalent crystals", "design": {"metal": "Pt3Sn(111)", "substrate": "hBN(0001)"}, "interface": "Pt₃Sn(111) on BN(0001) (layered boron nitride structure)", "metal_structure": "L1₂", "model": "A clean film on a clean face, at 0 K. It is strained to a common cell with at least six of its atoms to a layer, and never to a smaller one or a multiple of that, even where the two lattices match, so it usually meets the face at many different sites. The work of adhesion is the work to part them, or twice the metal's surface energy if that is less. The contact angle follows from it by the Young–Dupré equation.", "method": "r²SCAN+rVV10 with PAW at 450 eV, in the DFT code. The learned potential PET-MAD searched for the face's reconstruction and the film's placing, and DFT relaxed the lowest that it found, with the ceramic's lower half held and the film's outer layers rigid. There is no dipole correction. Each material's crystal and surface energy, and an insulator's band edges, were calculated once beforehand, and aren't among this design's timed runs.", "check_against_measurements": {"summary": "This method failed its check. The work of adhesion was compared with published wetting, mostly read at second hand. Nearly all is of liquid drops, whose works were divided by 0.78, the median ratio of the liquids' measured tensions to the calculated surface energies. On 27 pairs, changes were 0.65 J/m² off, where 0.45 was allowed and predicting none gives 0.61, and the values were 0.7 J/m² too high on average, perhaps because the measured faces were oxidised. Changes of metal on one crystal were 0.44 off, against 0.70, and changes of crystal 0.92, against 0.36. The angle was not scored, and the height and the barrier are unchecked. Only six of the listed crystals were compared, and no film of Sb, Bi or a compound.", "properties": {}}, "warnings": ["The film is perfectly ordered, and none of its elements is let gather at a face. Its contact angle is only formal."], "work_of_adhesion_J_per_m2": 0.47, "work_to_part_J_per_m2": 0.47, "work_to_part_before_sides_relax_J_per_m2": 0.48, "work_to_part_by_PET_MAD_J_per_m2": 0.1, "given_back_as_sides_relax_J_per_m2": {"film": 0.0, "ceramic": 0.02}, "contact_angle_degrees": 137, "metal_surface_energy_J_per_m2": 1.71, "ceramic_surface_energy_mean_of_both_faces_J_per_m2": 0.2, "first_layer_above_highest_ceramic_atom_angstrom": 3.45, "first_layer_to_nearest_ceramic_atom": {"Pt–B": {"least_angstrom": 3.54, "mean_angstrom": 3.61, "film_atoms": 9, "film_atoms_near_the_least": 9, "near_means_within_angstrom": 0.35}, "Pt–N": {"least_angstrom": 3.55, "mean_angstrom": 3.62, "film_atoms": 9, "film_atoms_near_the_least": 9, "near_means_within_angstrom": 0.35}, "Sn–B": {"least_angstrom": 3.45, "mean_angstrom": 3.5, "film_atoms": 3, "film_atoms_near_the_least": 3, "near_means_within_angstrom": 0.35}, "Sn–N": {"least_angstrom": 3.39, "mean_angstrom": 3.47, "film_atoms": 3, "film_atoms_near_the_least": 3, "near_means_within_angstrom": 0.35}}, "in_the_top_angstrom_of_a_cell_of_the_bare_face": "1 N and 1 B", "area_angstrom2": 86.6, "film_principal_strains": [0.0184, 0.0184], "angle_as_laid_between_film_shortest_in_plane_bond_and_face_shortest_repeat_degrees": 30.0, "k_mesh": [3, 3, 1], "electron_barrier_with_HSE06_edges_eV": 3.76, "ceramic_HSE06_gap_on_its_mesh_eV": 5.73, "barrier_range_over_the_middle_atoms_eV": 0.09, "barrier_definition": "The bulk's HSE06 conduction edge, lined up on the electrostatic potential at the slab's middle atoms, less the slab's r²SCAN+rVV10 Fermi level. The range is the span of those atoms' line-ups. That span is between single sites of a thin, relaxed slab, and isn't the mean's error. In 173 test designs the innermost atoms alone moved the mean by at most about 0.25 eV.", "bulk_HSE06_and_r2SCAN_edges_seconds_on_16_CPUs": 17, "crystals": ["Pt₃Sn is indexed in Pm-3m, with a = 4.010 Å, as DFT relaxed it. It started from the Crystallography Open Database's entry 1523555, which PET-MAD relaxed first."], "structure_relaxed_by_PET_MAD": {"cell_angstrom": [[10.002, 0.0, 0.0], [-5.001, 8.662, 0.0], [0.0, 0.0, 31.968]], "elements": ["B", "B", "B", "B", "B", "B", "B", "B", "B", "B", "B", "B", "B", "B", "B", "B", "N", "N", "N", "N", "N", "N", "N", "N", "N", "N", "N", "N", "N", "N", "N", "N", "B", "B", "B", "B", "B", "B", "B", "B", "B", "B", "B", "B", "B", "B", "B", "B", "N", "N", "N", "N", "N", "N", "N", "N", "N", "N", "N", "N", "N", "N", "N", "N", "B", "B", "B", "B", "B", "B", "B", "B", "B", "B", "B", "B", "B", "B", "B", "B", "N", "N", "N", "N", "N", "N", "N", "N", "N", "N", "N", "N", "N", "N", "N", "N", "B", "B", "B", "B", "B", "B", "B", "B", "B", "B", "B", "B", "B", "B", "B", "B", "N", "N", "N", "N", "N", "N", "N", "N", "N", "N", "N", "N", "N", "N", "N", "N", "Pt", "Pt", "Pt", "Pt", "Pt", "Pt", "Pt", "Pt", "Pt", "Sn", "Sn", "Sn", "Pt", "Pt", "Pt", "Pt", "Pt", "Pt", "Pt", "Pt", "Pt", "Sn", "Sn", "Sn", "Pt", "Pt", "Pt", "Pt", "Pt", "Pt", "Pt", "Pt", "Pt", "Sn", "Sn", "Sn", "Pt", "Pt", "Pt", "Pt", "Pt", "Pt", "Pt", "Pt", "Pt", "Sn", "Sn", "Sn"], "positions_angstrom": [[1.26, 0.726, 5.502], [0.01, 2.892, 5.502], [-1.24, 5.057, 5.502], [-2.49, 7.223, 5.502], [3.761, 0.726, 5.502], [2.511, 2.892, 5.502], [1.26, 5.057, 5.502], [0.01, 7.223, 5.502], [6.261, 0.726, 5.502], [5.011, 2.892, 5.502], [3.761, 5.057, 5.502], [2.511, 7.223, 5.502], [8.762, 0.726, 5.502], [7.512, 2.892, 5.502], [6.261, 5.057, 5.502], [5.011, 7.223, 5.502], [0.01, 1.448, 5.5], [-1.24, 3.614, 5.5], [-2.49, 5.779, 5.5], [-3.741, 7.944, 5.5], [2.511, 1.448, 5.5], [1.26, 3.614, 5.5], [0.01, 5.779, 5.5], [-1.24, 7.944, 5.5], [5.011, 1.448, 5.5], [3.761, 3.614, 5.5], [2.511, 5.779, 5.5], [1.26, 7.944, 5.5], [7.512, 1.448, 5.5], [6.262, 3.614, 5.5], [5.011, 5.779, 5.5], [3.761, 7.944, 5.5], [-0.0, 1.444, 8.813], [-1.25, 3.609, 8.813], [-2.5, 5.775, 8.813], [-3.751, 7.94, 8.813], [2.5, 1.444, 8.813], [1.25, 3.609, 8.813], [-0.0, 5.775, 8.813], [-1.25, 7.94, 8.813], [5.001, 1.444, 8.813], [3.751, 3.609, 8.813], [2.5, 5.775, 8.813], [1.25, 7.94, 8.813], [7.502, 1.444, 8.813], [6.251, 3.609, 8.813], [5.001, 5.775, 8.813], [3.751, 7.94, 8.813], [1.25, 0.722, 8.813], [0.0, 2.887, 8.813], [-1.25, 5.053, 8.813], [-2.5, 7.218, 8.813], [3.751, 0.722, 8.813], [2.5, 2.887, 8.813], [1.25, 5.053, 8.813], [0.0, 7.218, 8.813], [6.251, 0.722, 8.813], [5.001, 2.887, 8.813], [3.751, 5.053, 8.813], [2.5, 7.218, 8.813], [8.752, 0.722, 8.813], [7.502, 2.887, 8.813], [6.251, 5.053, 8.813], [5.001, 7.218, 8.813], [1.242, 0.733, 12.359], [-0.008, 2.898, 12.361], [-1.259, 5.064, 12.362], [-2.509, 7.229, 12.361], [3.742, 0.733, 12.361], [2.492, 2.898, 12.358], [1.242, 5.064, 12.358], [-0.008, 7.229, 12.361], [6.243, 0.733, 12.36], [4.993, 2.898, 12.36], [3.742, 5.064, 12.357], [2.492, 7.229, 12.356], [8.743, 0.733, 12.36], [7.493, 2.898, 12.363], [6.243, 5.064, 12.361], [4.993, 7.229, 12.358], [-0.009, 1.455, 12.359], [-1.259, 3.62, 12.362], [-2.509, 5.786, 12.361], [-3.76, 7.951, 12.356], [2.492, 1.455, 12.358], [1.242, 3.62, 12.356], [-0.009, 5.786, 12.359], [-1.259, 7.951, 12.361], [4.992, 1.455, 12.36], [3.742, 3.62, 12.356], [2.492, 5.786, 12.354], [1.241, 7.951, 12.356], [7.493, 1.454, 12.36], [6.242, 3.62, 12.361], [4.992, 5.786, 12.357], [3.742, 7.951, 12.357], [-0.009, 1.463, 15.956], [-1.259, 3.627, 15.955], [-2.511, 5.796, 15.958], [-3.76, 7.959, 15.954], [2.49, 1.463, 15.944], [1.241, 3.63, 15.957], [-0.008, 5.795, 15.97], [-1.259, 7.959, 15.966], [4.993, 1.463, 15.962], [3.742, 3.629, 15.957], [2.491, 5.792, 15.963], [1.24, 7.961, 15.974], [7.492, 1.463, 15.963], [6.242, 3.629, 15.96], [4.992, 5.794, 15.956], [3.744, 7.961, 15.952], [1.24, 0.741, 15.946], [-0.008, 2.907, 15.95], [-1.26, 5.072, 15.954], [-2.509, 7.239, 15.952], [3.742, 0.742, 15.945], [2.492, 2.908, 15.941], [1.241, 5.072, 15.955], [-0.009, 7.238, 15.972], [6.242, 0.741, 15.963], [4.992, 2.907, 15.955], [3.742, 5.072, 15.954], [2.492, 7.238, 15.961], [8.743, 0.742, 15.949], [7.492, 2.907, 15.951], [6.242, 5.072, 15.952], [4.993, 7.238, 15.941], [5.558, 2.95, 19.665], [5.551, 8.723, 19.666], [10.555, 5.834, 19.67], [5.614, 5.836, 19.668], [10.617, 2.94, 19.664], [10.618, 8.721, 19.671], [13.094, 4.447, 19.666], [8.096, 1.557, 19.666], [8.09, 7.337, 19.666], [8.089, 4.413, 19.45], [13.092, 1.528, 19.453], [3.079, 7.3, 19.449], [8.928, 2.991, 21.898], [8.929, 8.763, 21.9], [3.928, 5.875, 21.9], [8.895, 5.842, 21.898], [13.9, 2.952, 21.898], [3.896, 8.727, 21.9], [6.444, 4.393, 21.895], [11.446, 1.504, 21.895], [11.446, 7.276, 21.897], [11.427, 4.406, 21.838], [6.428, 1.525, 21.839], [6.423, 7.299, 21.84], [7.256, 5.85, 24.154], [12.257, 2.963, 24.154], [2.255, 8.738, 24.154], [7.256, 2.963, 24.154], [7.256, 8.738, 24.154], [12.257, 5.85, 24.154], [9.756, 4.407, 24.154], [14.757, 1.519, 24.154], [4.755, 7.294, 24.154], [4.755, 4.406, 24.154], [9.756, 1.519, 24.154], [9.756, 7.294, 24.154], [5.589, 2.963, 26.468], [5.589, 8.738, 26.468], [10.59, 5.85, 26.468], [5.589, 5.85, 26.468], [10.59, 2.963, 26.468], [10.59, 8.738, 26.468], [13.09, 4.407, 26.468], [8.089, 1.519, 26.468], [8.089, 7.294, 26.468], [8.089, 4.406, 26.468], [13.09, 1.519, 26.468], [3.088, 7.294, 26.468]]}, "structure_relaxed_by_DFT": {"cell_angstrom": [[10.002, 0.0, 0.0], [-5.001, 8.662, 0.0], [0.0, 0.0, 31.968]], "elements": ["B", "B", "B", "B", "B", "B", "B", "B", "B", "B", "B", "B", "B", "B", "B", "B", "N", "N", "N", "N", "N", "N", "N", "N", "N", "N", "N", "N", "N", "N", "N", "N", "B", "B", "B", "B", "B", "B", "B", "B", "B", "B", "B", "B", "B", "B", "B", "B", "N", "N", "N", "N", "N", "N", "N", "N", "N", "N", "N", "N", "N", "N", "N", "N", "B", "B", "B", "B", "B", "B", "B", "B", "B", "B", "B", "B", "B", "B", "B", "B", "N", "N", "N", "N", "N", "N", "N", "N", "N", "N", "N", "N", "N", "N", "N", "N", "B", "B", "B", "B", "B", "B", "B", "B", "B", "B", "B", "B", "B", "B", "B", "B", "N", "N", "N", "N", "N", "N", "N", "N", "N", "N", "N", "N", "N", "N", "N", "N", "Pt", "Pt", "Pt", "Pt", "Pt", "Pt", "Pt", "Pt", "Pt", "Sn", "Sn", "Sn", "Pt", "Pt", "Pt", "Pt", "Pt", "Pt", "Pt", "Pt", "Pt", "Sn", "Sn", "Sn", "Pt", "Pt", "Pt", "Pt", "Pt", "Pt", "Pt", "Pt", "Pt", "Sn", "Sn", "Sn", "Pt", "Pt", "Pt", "Pt", "Pt", "Pt", "Pt", "Pt", "Pt", "Sn", "Sn", "Sn"], "positions_angstrom": [[1.26, 0.726, 5.502], [0.01, 2.892, 5.502], [-1.24, 5.057, 5.502], [-2.49, 7.223, 5.502], [3.761, 0.726, 5.502], [2.511, 2.892, 5.502], [1.26, 5.057, 5.502], [0.01, 7.223, 5.502], [6.261, 0.726, 5.502], [5.011, 2.892, 5.502], [3.761, 5.057, 5.502], [2.511, 7.223, 5.502], [8.762, 0.726, 5.502], [7.512, 2.892, 5.502], [6.261, 5.057, 5.502], [5.011, 7.223, 5.502], [0.01, 1.448, 5.5], [-1.24, 3.614, 5.5], [-2.49, 5.779, 5.5], [-3.741, 7.944, 5.5], [2.511, 1.448, 5.5], [1.26, 3.614, 5.5], [0.01, 5.779, 5.5], [-1.24, 7.944, 5.5], [5.011, 1.448, 5.5], [3.761, 3.614, 5.5], [2.511, 5.779, 5.5], [1.26, 7.944, 5.5], [7.512, 1.448, 5.5], [6.262, 3.614, 5.5], [5.011, 5.779, 5.5], [3.761, 7.944, 5.5], [0.0, 1.444, 8.813], [-1.25, 3.609, 8.813], [-2.5, 5.775, 8.813], [-3.751, 7.94, 8.813], [2.5, 1.444, 8.813], [1.25, 3.609, 8.813], [0.0, 5.775, 8.813], [-1.25, 7.94, 8.813], [5.001, 1.444, 8.813], [3.751, 3.609, 8.813], [2.5, 5.775, 8.813], [1.25, 7.94, 8.813], [7.502, 1.444, 8.813], [6.251, 3.609, 8.813], [5.001, 5.775, 8.813], [3.751, 7.94, 8.813], [1.25, 0.722, 8.813], [0.0, 2.887, 8.813], [-1.25, 5.053, 8.813], [-2.5, 7.218, 8.813], [3.751, 0.722, 8.813], [2.5, 2.887, 8.813], [1.25, 5.053, 8.813], [0.0, 7.218, 8.813], [6.251, 0.722, 8.813], [5.001, 2.887, 8.813], [3.751, 5.053, 8.813], [2.5, 7.218, 8.813], [8.752, 0.722, 8.813], [7.502, 2.887, 8.813], [6.251, 5.053, 8.813], [5.001, 7.218, 8.813], [1.245, 0.731, 12.238], [-0.005, 2.897, 12.238], [-1.256, 5.062, 12.239], [-2.506, 7.228, 12.239], [3.746, 0.731, 12.239], [2.495, 2.897, 12.238], [1.245, 5.062, 12.24], [-0.005, 7.228, 12.241], [6.246, 0.732, 12.24], [4.996, 2.897, 12.238], [3.746, 5.062, 12.238], [2.495, 7.228, 12.24], [8.746, 0.732, 12.238], [7.496, 2.897, 12.238], [6.246, 5.062, 12.238], [4.996, 7.228, 12.238], [-0.005, 1.453, 12.238], [-1.256, 3.619, 12.24], [-2.506, 5.784, 12.24], [-3.756, 7.95, 12.238], [2.495, 1.453, 12.239], [1.245, 3.619, 12.238], [-0.005, 5.784, 12.242], [-1.256, 7.95, 12.241], [4.996, 1.453, 12.24], [3.745, 3.619, 12.239], [2.495, 5.784, 12.241], [1.245, 7.95, 12.242], [7.496, 1.453, 12.239], [6.246, 3.619, 12.239], [4.996, 5.784, 12.239], [3.745, 7.95, 12.24], [-0.004, 1.46, 15.603], [-1.254, 3.623, 15.596], [-2.507, 5.792, 15.605], [-3.755, 7.956, 15.598], [2.494, 1.46, 15.584], [1.246, 3.626, 15.604], [-0.003, 5.791, 15.626], [-1.255, 7.955, 15.621], [4.998, 1.46, 15.609], [3.746, 3.625, 15.609], [2.495, 5.787, 15.616], [1.244, 7.958, 15.628], [7.496, 1.46, 15.607], [6.247, 3.625, 15.606], [4.997, 5.791, 15.609], [3.75, 7.958, 15.598], [1.246, 0.738, 15.589], [-0.004, 2.904, 15.6], [-1.256, 5.068, 15.617], [-2.505, 7.235, 15.598], [3.746, 0.739, 15.609], [2.496, 2.903, 15.588], [1.246, 5.069, 15.6], [-0.004, 7.234, 15.631], [6.247, 0.738, 15.601], [4.996, 2.903, 15.608], [3.746, 5.069, 15.613], [2.498, 7.234, 15.634], [8.747, 0.738, 15.6], [7.497, 2.904, 15.591], [6.247, 5.069, 15.603], [4.997, 7.234, 15.584], [5.525, 2.916, 19.115], [5.528, 8.69, 19.12], [10.532, 5.806, 19.122], [5.659, 5.826, 19.119], [10.661, 2.941, 19.117], [10.661, 8.711, 19.122], [13.076, 4.489, 19.12], [8.074, 1.595, 19.12], [8.079, 7.37, 19.118], [8.093, 4.41, 18.985], [13.089, 1.519, 18.984], [3.082, 7.298, 18.976], [8.951, 2.989, 21.365], [8.948, 8.763, 21.366], [3.95, 5.877, 21.366], [8.887, 5.865, 21.366], [13.889, 2.978, 21.365], [3.886, 8.751, 21.365], [6.428, 4.371, 21.364], [11.429, 1.486, 21.364], [11.43, 7.261, 21.368], [11.424, 4.408, 21.312], [6.422, 1.523, 21.311], [6.421, 7.296, 21.312], [7.255, 5.853, 23.622], [12.256, 2.965, 23.622], [2.254, 8.74, 23.622], [7.255, 2.965, 23.622], [7.255, 8.74, 23.622], [12.256, 5.853, 23.622], [9.756, 4.409, 23.622], [14.757, 1.522, 23.622], [4.755, 7.296, 23.622], [4.755, 4.409, 23.622], [9.756, 1.522, 23.622], [9.756, 7.296, 23.622], [5.588, 2.965, 25.936], [5.588, 8.74, 25.936], [10.589, 5.853, 25.936], [5.588, 5.853, 25.937], [10.589, 2.965, 25.937], [10.589, 8.74, 25.937], [13.09, 4.409, 25.937], [8.089, 1.522, 25.937], [8.089, 7.296, 25.937], [8.089, 4.409, 25.937], [13.09, 1.522, 25.937], [3.088, 7.296, 25.937]]}, "notes_on_the_results": {"warnings": ["The ceramic's top, from which the height is taken, is at its highest N, and 0.24 Å above the bare face's. Of the atoms in its outer 1 Å, 16 of 16 N have risen by 0.19 to 0.24 Å and 16 of 16 B have risen by 0.20 to 0.24 Å.", "The ceramic itself would cleave for less than the work of adhesion, at 0.40 J/m²."]}, "run_times": ["search of a film's placings with PET-MAD (176 atoms): 183 s on 16 vCPUs (AMD EPYC).", "r²SCAN+rVV10 relaxation of a slab, 5 runs (48 to 176 atoms): 56 to 1,068 s each on 16 vCPUs (AMD EPYC).", "r²SCAN+rVV10 levels of a slab (176 atoms): 146 s on 16 vCPUs (AMD EPYC)."]}